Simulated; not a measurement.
{"series": "Ir(CH2CHCH2)* → Ir* + CH2CHCH2*, on the clean faces of conductors", "what_changes": "the face", "about": "These values are gathered from the members' own records, and the series may have further members that aren't given here. A pair of members is compared in the methods that have both. The methods disagree on it if two put it in opposite orders, each by more than any stated margin, and it's otherwise too close to tell if one is within that margin. Signs are counted likewise. A percentage is null where the mean size is within the margin. Agreement between methods doesn't show that they're right.", "quantities": [{"quantity": "the reaction's energy, in eV", "methods_and_checks": ["Plane-wave PAW DFT. rev-vdW-DF2 made the structures and vibrations, from starts that learned potentials proposed, and r²SCAN+rVV10, optB88-vdW and RPBE are single points on those structures. optB88-vdW is close kin to rev-vdW-DF2, so their agreement shows little, and RPBE has no dispersion, so it binds large fragments too weakly. A star marks what is adsorbed. Each fragment is alone in its cell on a clean face, where a film that grows is crowded and rough. Energies are electronic, with no zero-point energy unless they say so. Against 9 binding energies of H, O and small molecules on Ru, Rh and Ir, derived from measurements, the mean absolute error was 0.33 eV (29% of the mean size) in rev-vdW-DF2, 0.49 (43%) in r²SCAN+rVV10, 0.33 (29%) in optB88-vdW and 0.29 (25%) in RPBE. In rev-vdW-DF2, all of them were too strong. RPBE's error is mostly that of NH₃ and two alkanes, which it binds too weakly or not at all. In rev-vdW-DF2, 7 differences between them of over 0.2 eV (0.61 on average) were 25% off, and 100% had the right sign. So rev-vdW-DF2 missed our pass mark (0.2 eV and 25%, with differences under 50% off and 85% right in sign). Trends between faces are barely tested. No measured case had a halogen, a precursor or a large ligand, or was on Mo or a compound. In all 26 whole reactions that were checked against tabulated enthalpies (of metal halides, carbonyls and RuO₄), all four methods put the way from the gaseous precursor to the film too far uphill, by a mean 1.6 to 1.9 eV a molecule (47% to 57% of the mean size). Their spread doesn't show this error, and how it's shared among the steps is unknown."], "members": [{"member": "Ir(100)", "rev-vdW-DF2": -0.02, "r²SCAN+rVV10": 0.02, "optB88-vdW": -0.04, "RPBE": 0.04}, {"member": "Ir(111)", "rev-vdW-DF2": 0.55, "r²SCAN+rVV10": 0.54, "optB88-vdW": 0.57, "RPBE": 1.06}, {"member": "Ir(211)", "rev-vdW-DF2": -0.21, "r²SCAN+rVV10": -0.25, "optB88-vdW": -0.2, "RPBE": -0.12}, {"member": "IrAl(110)", "rev-vdW-DF2": 0.56, "r²SCAN+rVV10": 0.64, "optB88-vdW": 0.6, "RPBE": 0.83}, {"member": "IrSi(011)", "rev-vdW-DF2": 0.71, "r²SCAN+rVV10": 0.74, "optB88-vdW": 0.67, "RPBE": 0.91}]}, {"quantity": "the barrier, as the rise from the reactants to the highest of them, the top and the products, in eV"}]}